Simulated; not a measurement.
{"formula": "BaPr2NiO5", "space_group": "Immm", "property": "surface energy and band edges", "of": {"face": "(1 0 0)", "termination": "BaPr2NiO5, with BaPr2NiO5 at 1.93 Å beneath it as cut"}, "method": {"name": "r²SCAN+U (U = 2.4 eV on Ni) on a slab", "program": "our DFT code", "known_error": "Magnets with a gap are untested, and on ten faces of other crystals ionisation energies were on average 0.8 eV too low in r²SCAN and 0.4 eV off in HSE06, and up to 1.7 and 1.1 too low. No slab in those tests had a U."}, "notes": ["The slab was started in the crystal's magnetic order, and no other was tried at the face.", "The moments are sizes, for each element's outermost atoms, however deep those lie. Each is within a sphere whose radius is about 0.4 of its atom's shortest bond, so a change in that bond at the face changes the value by that alone.", "The cut breaks 11.3 Ba–O (2.99 Å), 11.3 Pr–O (2.51 Å) and 2.8 Ni–O (1.93 Å) bonds per nm², for the two new faces together.", "With a U, the d or f electrons at a face may have several states, and no other was sought.", "The band edges leave out the 4f levels of Pr, which may really lie in the gap and set the ionisation energy or the affinity.", "The slab is bare and stoichiometric. A learned potential (PET-OMat) chose its cut and starting positions, from which r²SCAN+U relaxed it, with its middle held. A reconstruction may have been missed.", "The remaining notes are on the crystal's structure and ground state.", "Pr is calculated as trivalent, with its 4f electrons held in the core, so their moment and levels are left out. Its PAW file is pslibrary's, regenerated with an added f projector that was set by agreement with VASP.", "Pr's filled 4f level can really lie above the anions' bands, and narrow the gap greatly.", "In our tests on oxides of divalent Mn or Ni, the gap in r²SCAN with a U was mostly too narrow, by up to 1.8 eV.", "r²SCAN+U can choose the wrong magnetic order, or give one to a crystal that really has none."], "caution": "Some of these results are doubtful; see the notes after them.", "structure": {"cell": {"a": 3.854, "b": 5.985, "c": 11.832}, "sites": [["Ba", "2a", 0, 0, 0], ["Pr", "4j", 0.5, 0, 0.2976], ["Ni", "2c", 0.5, 0.5, 0], ["O", "2d", 0.5, 0, 0.5], ["O", "8l", 0, 0.2418, 0.3571]], "relaxed_in": "r²SCAN+U (U = 2.4 eV on Ni)", "starting_structure": "a measured one from the Crystallography Open Database", "slab": {"atoms": 162, "thickness_A": 17.3, "surface_cell": {"a": 11.83, "b": 11.97, "gamma": 90.0}}}, "values": {"surface_energy_J_per_m2": 1.26, "ionisation_energy_eV": 3.93, "electron_affinity_eV": 1.36, "gap_at_face_eV": 2.57, "tensile_surface_stress_averaged_over_directions_N_per_m": 1.4, "outer_atoms_move_out_from_slab_middle_A": {"O": {"least": -0.18, "greatest": 0.3}, "Pr": -0.03, "Ba": -0.45, "Ni": -0.05}, "moment_within_spheres_of_topmost_atoms_μB": {"Ni": 1.61}, "their_moment_within_spheres_in_the_crystal_μB": {"Ni": 1.62}}, "ground_state": {"method": "r²SCAN+U", "program": "our DFT code", "energy_above_hull_meV_per_atom": 0, "magnetic_order_without_4f_moments": "antiferromagnetic"}, "notes_on_the_results": {"notes": ["A calculation of the band edges in HSE06 failed.", "The surface stress isn't converged with thickness: a thinner slab gives 1.9 N/m."]}, "run_times": {"this_property": ["The learned potential PET-OMat, first guess at the structure, which DFT may not use (18 atoms): 11 s on 4 vCPUs (AMD EPYC).", "The learned potential PET-OMat, screening and relaxations of candidate slabs, 5 runs: from 8 s (at most 96 atoms) to 6.4 min (at most 96 atoms, 12 faces) on 16 vCPUs (AMD EPYC), summing to 13 min.", "Our DFT code, r²SCAN+U relaxation in a fixed cell, 6 runs (spin-polarised, cell with vacuum): from 77 s (36 atoms, 9 k-points, 7 steps) to 4.5 min (162 atoms, 4 k-points, 6 steps) on 16 vCPUs (AMD EPYC), summing to 16 min.", "Our DFT code, r²SCAN+U single point, 9 runs (spin-polarised, cell with vacuum): from 26 s (36 atoms, 4 k-points) to 3.2 min (162 atoms, 4 k-points) on 16 vCPUs (AMD EPYC), summing to 13 min.", "Our DFT code, r²SCAN+U single point, 3 runs (18 atoms, spin-polarised): from 18 s (52 k-points) to 41 s (54 k-points) on 4 vCPUs (AMD EPYC), summing to 86 s.", "Our DFT code, r²SCAN+U single point with band energies, 3 runs (spin-polarised, cell with vacuum): from 2.4 min (54 atoms, 9 k-points, bands at 20 k-points) to 6.9 min (162 atoms, 4 k-points, bands at 12 k-points) on 16 vCPUs (AMD EPYC), summing to 13 min.", "Our DFT code, r²SCAN+U single point with band energies (18 atoms, 3×3×3 k-mesh, bands at 1 k-point, spin-polarised): 18 s on 4 vCPUs (AMD EPYC).", "Our DFT code, HSE06 single point with band energies (18 atoms, 3×3×3 k-mesh, bands at 5 k-points, spin-polarised): 2.6 min on 16 vCPUs (AMD EPYC).", "Our DFT code, HSE06 single point (72 atoms, 4 k-points, spin-polarised, cell with vacuum): 1.7 h on 32 vCPUs (AMD EPYC).", "Our DFT code, HSE06 single point (36 atoms, 4 k-points, spin-polarised, cell with vacuum): 31 min on 16 vCPUs (AMD EPYC).", "Our DFT code, HSE06 single point, out of memory (108 atoms, 4 k-points, spin-polarised, cell with vacuum): 13 s on 16 vCPUs (AMD EPYC).", "Together these used 79 vCPU-hours.", "These runs were for 3 cuts of its faces together."]}}